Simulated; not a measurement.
{"formula": "ScVO4", "space_group": "Cmcm", "property": "point defect", "of": {"defect": "Co on Sc's site"}, "method": {"name": "HSE06 supercell at one k-point, with the atoms held where r²SCAN left them after a search in PBEsol, and corrected for its size", "program": "VASP 6.6.1, with our DFT code for the band gap and the permittivities, and pydefect 0.10.1 for the correction", "known_error": "Twelve levels of V to Ni in five semiconductors, none an oxide or halide, lay 0.2 eV too near the valence band on average and up to 0.75."}, "notes": ["Charges from +2 to −2 were calculated, in a supercell of 72 atoms whose images lie 9.5 Å apart. There, at one mean-value k-point, away from Γ, VASP relaxed 26 defect structures with PBEsol, and then, with r²SCAN, the best at each charge that the defect held. A relaxation stops, often at its first step in the second functional, once it is predicted to gain under 4 meV more in the first or 8 meV in the second, and that gain is counted. One that runs out of steps may have up to 50 meV left. The size correction (after Kumagai and Oba) uses a static permittivity of 12.6 to 14.8 by axis.", "VASP then ran HSE06 on five of the defect's structures and on the perfect cell, with the atoms held. Those are the states that were stable in r²SCAN or might become so, with any other spin that lay lowest in PBEsol but that neither of the two could hold, and the hybrid hasn't tested any other charge. The valence-band top is the perfect cell's highest level, moved by r²SCAN's step from its k-point to the true top, and the gap of 4.6 eV is HSE06's by our DFT code.", "An electron that might trap itself beside it wasn't sought.", "The remaining notes are on the crystal's structure and ground state.", "In our tests on thirteen oxides of pentavalent V, the gap in r²SCAN was from 13% narrower than the measured one to 30% wider, and more often wider."], "caution": "Some of these results are doubtful; see the notes after them.", "structure": {"cell": {"a": 5.682, "b": 8.43, "c": 6.518}, "sites": [["Sc", "4a", 0, 0, 0], ["V", "4c", 0, 0.3599, 0.25], ["O", "8f", 0, 0.2449, 0.0433], ["O", "8g", 0.24, 0.9752, 0.25]], "relaxed_in": "r²SCAN", "starting_structure": "a calculated one from the Open Quantum Materials Database"}, "values": {"stable_charges": null, "transition_levels": null}, "ground_state": {"method": "r²SCAN", "program": "our DFT code", "energy_above_hull_meV_per_atom": 13, "magnetic_order": "none"}, "notes_on_the_results": {"notes": ["Its levels in HSE06 aren't settled, since not every run finished soundly.", "Counting from the valence-band top, the study from r²SCAN's energies, in the same gap, has (+2/+1) at 0.56 eV; (+1/0) at 1.40 eV; (0/−1) at 2.35 eV; (−1/−2) at 4.42 eV. Not all of that study's levels are settled.", "These further numbers aren't settled. By HSE06's own states, at +2, +1, 0 and −1, (+1/0) lies 0.95 eV above the valence-band top, and (0/−1) lies 1.69 eV above the valence-band top.", "The remaining notes are on the crystal's structure and ground state.", "The crystal lies 13 meV per atom above another structure of this formula, a measured one (COD 4501809) in space group I4_1/amd."]}, "run_times": {"this_property": ["Our DFT code, r²SCAN single point (12 atoms, 60 k-points): 7 s on 4 vCPUs (AMD EPYC).", "Our DFT code, HSE06 single point with band energies (12 atoms, 45 k-points, bands at 5 k-points): 53 s on 16 vCPUs (AMD EPYC).", "Our DFT code, r²SCAN single point with band energies (12 atoms, 180 k-points, bands at 4 k-points): 8 s on 4 vCPUs (AMD EPYC).", "Our DFT code, r²SCAN DFPT Γ-point phonons, permittivity and Born charges with their ground state (12 atoms, 60 k-points, further k-points of its own for the field's response): 19 s on 16 vCPUs (AMD EPYC).", "pydefect, finite-size charge corrections, 32 runs: 2 to 4 s each on 4 vCPUs, summing to 83 s.", "Its runs, timed or not, include those on the perfect crystal, and the semilocal search for the defect's structures."]}}